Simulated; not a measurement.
{"formula": "CrNi2Pt", "space_group": "I-4m2", "property": "Bader charges", "method": {"name": "r²SCAN, with Bader's analysis of the density", "program": "our DFT code", "known_error": "In our tests on over 100 crystals, our DFT code's and VASP's mean charges of an element differed by 0.01 e in the median, and by about 0.3 e at most, in perchlorates, where our DFT code's match a calculation with all the electrons."}, "notes": ["A Bader charge is not an oxidation state: in a salt it's usually smaller, and in an alloy it also counts how the atoms share the space.", "Our own script averages the atoms' charges, and gives any maximum of the density on a bond between two like atoms of a non-metal or metalloid to those atoms.", "Electrons between the atoms, as in an electride, count as an atom's unless the density has a maximum there.", "The values leave out spin–orbit coupling.", "The remaining notes are on the crystal's structure and ground state.", "r²SCAN puts the magnetic metals Cr, Fe and Co too low in energy beside many of their compounds, so one that has been made can seem unstable, most of all where that element is among its competing phases.", "r²SCAN can give a metal moments that are too large, or that the real one lacks, and can choose the wrong order."], "values": {"mean_charges_e": {"Cr": 1.01, "Ni": -0.02, "Pt": -0.97}, "mean_basin_volumes_Å3": {"Cr": 9.5, "Ni": 11.0, "Pt": 17.7}}, "structure": {"cell": {"a": 3.637, "c": 7.442}, "sites": [["Cr", "2a", 0, 0, 0], ["Ni", "2b", 0, 0, 0.5], ["Ni", "2c", 0, 0.5, 0.25], ["Pt", "2d", 0, 0.5, 0.75]], "relaxed_in": "r²SCAN", "starting_structure": "a calculated one from the Alexandria database"}, "ground_state": {"method": "r²SCAN", "program": "our DFT code", "energy_above_hull_meV_per_atom": 76, "magnetic_order": "antiferromagnetic"}, "run_times": {"this_property": ["Our DFT code, r²SCAN single point with Bader charges (8 atoms, 968 k-points, spin-polarised): 3.2 min on 4 vCPUs (AMD EPYC)."]}}